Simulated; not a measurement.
{"formula": "ZrNi2In5", "space_group": "I4/mmm", "property": "orbital make-up of the electronic states", "method": {"name": "r²SCAN, with Löwdin's projections of the states", "program": "our DFT code", "known_error": "In our tests on 61 crystals, our DFT code and VASP agreed within 0.05 eV on a centre and 1 point on a share nine times in ten, but another choice of orbitals often changes a share by 10 to 60% of itself, and typically moves a centre by 0.1 eV, or by 0.3 for an early metal's d and 0.7 for a metal's p."}, "notes": ["Our DFT code projects the states on free atoms' orbitals, made orthogonal by Löwdin's method, and our own script averages over energy, so counts and shares are approximate.", "A shell's centre is the mean energy of the middle 80% of its filled states, over all its element's atoms, and its marks are the means around their 10% and 90% points. Its count includes its share of the bonds, so a formally empty shell has one too.", "Energies are from the Fermi level, and states are counted down to −12 eV, or −17 for Zr 4d, In 5s and In 5p. A shell may have gaps between its marks, so its centre is a mean and needn't be a level. Weight in a distant band can pull a mark far out, and the centre too.", "Densities of states are of both spins, and are converged to about 5%, except beside narrow peaks and in dips. Those at the Fermi level are averaged over about 0.1 eV, so beside a steep edge they take in its tail.", "The rest of the states lies in shells that aren't named, such as most elements' outer s, or in no orbital, as between the atoms. Most metals' empty p shells aren't projected on, so their neighbours' counts and shares take in part of that weight.", "These states are calculated without spin–orbit coupling, which would split In 5p."], "values": {"filled_shells": {"Zr 4d": {"electrons_per_atom": 3.3, "centre_eV": -1.92, "lower_mark_eV": -5.4, "upper_mark_eV": -0.3}, "Ni 3d": {"electrons_per_atom": 9.0, "centre_eV": -1.72, "lower_mark_eV": -2.9, "upper_mark_eV": -0.8}, "In 5s": {"electrons_per_atom": 1.1, "centre_eV": -6.17, "lower_mark_eV": -9.4, "upper_mark_eV": -2.5}, "In 5p": {"electrons_per_atom": 2.2, "centre_eV": -3.8, "lower_mark_eV": -8.1, "upper_mark_eV": -1.0}}, "states_at_the_fermi_level_per_eV_per_atom": 0.39, "mean_states_per_eV_per_atom_in_ranges_from_the_fermi_level": {"−1.5 to 0 eV": 0.87, "−0.3 to 0 eV": 0.45, "0 to 0.3 eV": 0.26, "0 to 1.5 eV": 0.38}, "shares_at_the_fermi_level_percent": {"Ni 3d": 32, "Zr 4d": 31, "In 5p": 28, "In 5s": 5, "the rest": 4}, "states_at_the_fermi_level_per_eV_per_atom_of_its_element": {"Zr 4d": 0.95, "Ni 3d": 0.5, "In 5s": 0.03, "In 5p": 0.17}}, "structure": {"cell": {"a": 4.341, "c": 15.866}, "sites": [["Zr", "2a", 0, 0, 0], ["Ni", "4e", 0, 0, 0.241], ["In", "2b", 0, 0, 0.5], ["In", "8g", 0, 0.5, 0.1489]], "relaxed_in": "r²SCAN", "starting_structure": "a calculated one from the Alexandria database"}, "ground_state": {"method": "r²SCAN", "program": "our DFT code", "energy_above_hull_meV_per_atom": 73, "magnetic_order": "none"}, "notes_on_the_results": {"notes": ["Within 1.5 eV of the Fermi level the density of states, per eV and atom and averaged over about 0.1 eV, is highest (2.65) at the lower end of that range. Within 1.5 eV of the Fermi level it is lowest (0.20) at +0.30 eV."]}, "run_times": {"this_property": ["Our DFT code, r²SCAN single point with density of states (8 atoms, 9×9×9 k-mesh, 16×16×16 k-mesh for the density of states): 58 s on 16 vCPUs (Intel Xeon)."]}}